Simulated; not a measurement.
{"material": "amorphous Si₀.₇Ta₀.₃O₂.₁₅ on AlGaAs₂", "family": "amorphous insulators on silicon, germanium and other cubic channels", "design": {"channel": "AlGaAs2", "host": "Si", "guest": "Ta", "share": 0.3, "nitrogen": 0}, "what": "one cell of amorphous Si₀.₇Ta₀.₃O₂.₁₅", "formula": "Ta10O73Si24", "method": "Quenched from the melt with the learned potential PET-MAD, which also gave the vibrations, and relaxed with its cell in r²SCAN (our DFT code). The gap with vibrations is from one snapshot, so its difference from the gap at rest is noisy. A gap is at Γ. It passes over one filled level for every 20 anions, and up to as many empty ones that are spread over fewer than ten atoms. The optical permittivity is from r²SCAN in VASP.", "check_against_measurements": {"summary": "This method failed its check, against internal photoemission from one group on 12 channels and photoemission from seven groups on silicon. Between channels, a change in the insulator's conduction edge over the channel's valence edge was 0.68 eV off (root mean square), where 0.5 was allowed and predicting no change gives 0.70. A change of insulator was 0.69 eV off for electrons, against 0.64, and 0.87 for holes, against 0.92. Without silica, both were about twice as far off as predicting no change. Against internal photoemission, the conduction edges of insulators other than silica lay 0.5 eV too low on silicon, on average, and 0.5 eV too high on germanium. Barriers for holes were 0.7 eV too high on average, and Al₂O₃'s and HfO₂'s on silicon 0.9 to 2.3 eV too high. Nine of the alloy channels weren't compared, SiGe among them. The channel's gap, which the barrier for electrons subtracts, is unchecked, as are the density, the permittivity and the bonds.", "properties": {}}, "caveats": ["By our own rule, a cell is partly crystallised if its cations' strongest Bragg peak is over half a perfect crystal's. Glassy ones have 0.15 to 0.4 of it, and some lie between.", "The hybrid's gaps of these glasses can miss those of real films by about 2 eV either way. Silica's is 9.9 eV against a measured 8.9 (Afanas'ev and Stesmans, 2000)."], "quench_ps": 13.8, "partly_crystallised": false, "density_g_cm3": 3.724, "optical_permittivity_zz": 2.628, "gap_ev": {"r2scan": 4.785, "hse06": 5.952, "dielectric_dependent_pbe0": 7.988, "dielectric_dependent_pbe0_with_vibrations": 7.803}, "cations": {"Si": {"anions_around": 4.0, "median_bond_angstrom": 1.621}, "Ta": {"anions_around": 5.1, "median_bond_angstrom": 1.911}}, "largest_force_left_ev_angstrom": 0.035, "structure_from_learned_potential": {"lattice_angstrom": [[11.784, 0.0, 0.0], [0.0, 11.784, 0.0], [0.0, 0.0, 11.784]], "sites_fractional": [["Si", 0.5382, 0.8657, 0.1243], ["O", 0.8573, 0.6563, 0.7772], ["O", 0.3098, 0.076, 0.5935], ["Si", 0.6556, 0.2093, 0.6757], ["O", 0.0199, 0.5057, 0.8194], ["O", 0.4364, 0.1559, 0.165], ["O", 0.9725, 0.8128, 0.6799], ["O", 0.7318, 0.7964, 0.362], ["O", 0.3333, 0.446, 0.1547], ["O", 0.0525, 0.7204, 0.8676], ["O", 0.8708, 0.5688, 0.2799], ["O", 0.5206, 0.1965, 0.6487], ["O", 0.1313, 0.4211, 0.2314], ["O", 0.0784, 0.1025, 0.3476], ["Ta", 0.0283, 0.5464, 0.2589], ["Si", 0.783, 0.0279, 0.5262], ["O", 0.1537, 0.4086, 0.5825], ["O", 0.2953, 0.2749, 0.2945], ["Si", 0.6142, 0.3379, 0.3031], ["Si", 0.4496, 0.4056, 0.096], ["O", 0.0513, 0.2479, 0.7223], ["Si", 0.0115, 0.2085, 0.8489], ["Si", 0.1655, 0.0704, 0.0103], ["O", 0.814, 0.4245, 0.8797], ["O", 0.6564, 0.6131, 0.2222], ["O", 0.5676, 0.363, 0.4283], ["O", 0.0161, 0.3129, 0.94], ["Ta", 0.6183, 0.6131, 0.0617], ["O", 0.8123, 0.9039, 0.5724], ["O", 0.4926, 0.4595, 0.6589], ["O", 0.2397, 0.9621, 0.9667], ["O", 0.7153, 0.0122, 0.8546], ["Si", 0.7574, 0.5204, 0.2257], ["Si", 0.0429, 0.3317, 0.6087], ["O", 0.1935, 0.7067, 0.4405], ["Ta", 0.7836, 0.1597, 0.1876], ["O", 0.5207, 0.7298, 0.1096], ["O", 0.2779, 0.0518, 0.2725], ["O", 0.7801, 0.998, 0.2222], ["Ta", 0.9075, 0.404, 0.0144], ["Si", 0.9411, 0.7624, 0.8046], ["O", 0.2545, 0.7314, 0.8052], ["Si", 0.3909, 0.1769, 0.0362], ["Si", 0.9086, 0.8057, 0.5589], ["Ta", 0.8642, 0.5002, 0.7488], ["Ta", 0.4473, 0.0956, 0.5473], ["O", 0.4355, 0.3027, 0.0059], ["Si", 0.3896, 0.5414, 0.7085], ["O", 0.8282, 0.6957, 0.5349], ["O", 0.681, 0.6957, 0.9439], ["Ta", 0.1454, 0.6051, 0.7873], ["Si", 0.1015, 0.7794, 0.3706], ["Si", 0.1459, 0.0207, 0.2623], ["O", 0.7331, 0.4051, 0.2921], ["Si", 0.376, 0.9499, 0.9688], ["O", 0.8879, 0.1953, 0.3056], ["O", 0.28, 0.5032, 0.7858], ["O", 0.6969, 0.0118, 0.4191], ["O", 0.7263, 0.1038, 0.6238], ["O", 0.6624, 0.5752, 0.4557], ["O", 0.4153, 0.9176, 0.0967], ["O", 0.0165, 0.2627, 0.4917], ["O", 0.86, 0.295, 0.116], ["O", 0.4249, 0.8538, 0.8838], ["O", 0.0554, 0.5289, 0.4131], ["O", 0.4312, 0.0771, 0.9491], ["O", 0.3339, 0.5818, 0.5889], ["O", 0.6254, 0.8328, 0.747], ["O", 0.6968, 0.3188, 0.6057], ["Ta", 0.6994, 0.8569, 0.886], ["O", 0.4442, 0.1387, 0.3908], ["O", 0.4169, 0.8161, 0.6664], ["O", 0.1123, 0.6215, 0.6391], ["O", 0.904, 0.0766, 0.4883], ["O", 0.7594, 0.5036, 0.0853], ["O", 0.6545, 0.2089, 0.2627], ["O", 0.5327, 0.3785, 0.2016], ["O", 0.0841, 0.1067, 0.9068], ["O", 0.9317, 0.4117, 0.6328], ["O", 0.632, 0.8993, 0.0282], ["O", 0.253, 0.1748, 0.0368], ["O", 0.602, 0.7602, 0.54], ["O", 0.9959, 0.8148, 0.4533], ["O", 0.9887, 0.5116, 0.093], ["O", 0.8814, 0.1637, 0.8487], ["Si", 0.2622, 0.4052, 0.2673], ["Si", 0.9737, 0.1632, 0.4093], ["O", 0.1389, 0.8926, 0.3057], ["O", 0.6739, 0.2205, 0.8116], ["O", 0.4536, 0.6397, 0.7844], ["O", 0.5367, 0.9666, 0.5767], ["Si", 0.363, 0.1566, 0.2816], ["O", 0.5799, 0.907, 0.248], ["Si", 0.707, 0.7066, 0.4689], ["Si", 0.5466, 0.8421, 0.6323], ["Ta", 0.1982, 0.5514, 0.5031], ["Si", 0.7532, 0.1382, 0.8903], ["O", 0.2831, 0.4823, 0.3793], ["O", 0.7385, 0.1435, 0.0281], ["O", 0.8589, 0.8437, 0.8809], ["O", 0.0717, 0.6978, 0.2588], ["Si", 0.7005, 0.9235, 0.313], ["O", 0.509, 0.5057, 0.0209], ["O", 0.7227, 0.5198, 0.6678], ["Ta", 0.6203, 0.4545, 0.5626], ["Si", 0.3841, 0.761, 0.788], ["O", 0.103, 0.0383, 0.1303]]}, "structure_after_r2scan": {"lattice_angstrom": [[12.054, -0.054, 0.342], [-0.054, 12.132, 0.042], [0.342, 0.042, 11.143]], "sites_fractional": [["Si", 0.5319, 0.8541, 0.1291], ["O", 0.8668, 0.6417, 0.7665], ["O", 0.2927, 0.0931, 0.644], ["Si", 0.6413, 0.2082, 0.6909], ["O", 0.0089, 0.4953, 0.8496], ["O", 0.4208, 0.1566, 0.1791], ["O", 0.9714, 0.8085, 0.6701], ["O", 0.7372, 0.7991, 0.3466], ["O", 0.3628, 0.4397, 0.1459], ["O", 0.0382, 0.7142, 0.8728], ["O", 0.88, 0.5811, 0.2791], ["O", 0.5068, 0.1959, 0.6888], ["O", 0.1534, 0.4458, 0.2102], ["O", 0.0434, 0.0525, 0.3787], ["Ta", 0.0366, 0.5502, 0.2528], ["Si", 0.7704, 0.0424, 0.5232], ["O", 0.1667, 0.4017, 0.5683], ["O", 0.2824, 0.2897, 0.3001], ["Si", 0.6342, 0.3426, 0.2978], ["Si", 0.4753, 0.3924, 0.0831], ["O", 0.0734, 0.2383, 0.7112], ["Si", 0.0207, 0.1958, 0.8411], ["Si", 0.1703, 0.0736, 0.0154], ["O", 0.81, 0.4129, 0.865], ["O", 0.6657, 0.6164, 0.2217], ["O", 0.5725, 0.3757, 0.4247], ["O", 0.0093, 0.295, 0.9375], ["Ta", 0.6254, 0.6113, 0.0552], ["O", 0.848, 0.9416, 0.5597], ["O", 0.4903, 0.4684, 0.6684], ["O", 0.2411, 0.9637, 0.9806], ["O", 0.7313, 0.0046, 0.8424], ["Si", 0.7716, 0.5353, 0.2198], ["Si", 0.0609, 0.3208, 0.5953], ["O", 0.1882, 0.7036, 0.4441], ["Ta", 0.803, 0.1636, 0.1839], ["O", 0.524, 0.721, 0.1148], ["O", 0.2539, 0.075, 0.3112], ["O", 0.7834, 0.0057, 0.2278], ["Ta", 0.9123, 0.4074, 0.996], ["Si", 0.9357, 0.7519, 0.7989], ["O", 0.2419, 0.7198, 0.8209], ["Si", 0.3931, 0.1714, 0.0385], ["Si", 0.905, 0.8211, 0.5493], ["Ta", 0.8704, 0.4912, 0.7337], ["Ta", 0.4251, 0.1107, 0.58], ["O", 0.452, 0.2878, 0.9973], ["Si", 0.3811, 0.5419, 0.7186], ["O", 0.8032, 0.7315, 0.5468], ["O", 0.6759, 0.6978, 0.9278], ["Ta", 0.1355, 0.5961, 0.8093], ["Si", 0.1077, 0.7738, 0.3624], ["Si", 0.1403, 0.0143, 0.2818], ["O", 0.7435, 0.4205, 0.2888], ["Si", 0.3726, 0.9437, 0.9834], ["O", 0.9345, 0.1963, 0.2646], ["O", 0.271, 0.5006, 0.8013], ["O", 0.6826, 0.9961, 0.4312], ["O", 0.6974, 0.0999, 0.6294], ["O", 0.6546, 0.5921, 0.4669], ["O", 0.4093, 0.9033, 0.1145], ["O", 0.037, 0.2523, 0.4734], ["O", 0.8395, 0.3064, 0.1021], ["O", 0.4094, 0.8468, 0.8914], ["O", 0.0602, 0.5273, 0.414], ["O", 0.4345, 0.0645, 0.9601], ["O", 0.3295, 0.5794, 0.5934], ["O", 0.6084, 0.8455, 0.7353], ["O", 0.6743, 0.3177, 0.6148], ["Ta", 0.6933, 0.8566, 0.8714], ["O", 0.4198, 0.1643, 0.4178], ["O", 0.4018, 0.8066, 0.6656], ["O", 0.1065, 0.6022, 0.6537], ["O", 0.8526, 0.1379, 0.4698], ["O", 0.7753, 0.5216, 0.0709], ["O", 0.6828, 0.217, 0.2806], ["O", 0.5571, 0.3612, 0.1873], ["O", 0.09, 0.1016, 0.9088], ["O", 0.9516, 0.3968, 0.628], ["O", 0.6162, 0.8947, 0.0165], ["O", 0.2586, 0.1752, 0.0304], ["O", 0.5845, 0.7834, 0.5183], ["O", 0.9907, 0.8044, 0.4339], ["O", 0.9916, 0.4987, 0.0933], ["O", 0.8966, 0.1484, 0.8213], ["Si", 0.2728, 0.4165, 0.2572], ["Si", 0.9705, 0.1622, 0.3992], ["O", 0.1604, 0.8849, 0.3024], ["O", 0.6846, 0.2115, 0.8261], ["O", 0.439, 0.6396, 0.7954], ["O", 0.5003, 0.9763, 0.5821], ["Si", 0.3443, 0.1725, 0.3028], ["O", 0.5819, 0.9043, 0.2481], ["Si", 0.6957, 0.7219, 0.4652], ["Si", 0.524, 0.8522, 0.6245], ["Ta", 0.2016, 0.5512, 0.502], ["Si", 0.7724, 0.1254, 0.8794], ["O", 0.2927, 0.4968, 0.3697], ["O", 0.7692, 0.1255, 0.0245], ["O", 0.8481, 0.8296, 0.8732], ["O", 0.0874, 0.6951, 0.2442], ["Si", 0.6993, 0.924, 0.3097], ["O", 0.536, 0.4934, 0.0065], ["O", 0.7393, 0.5075, 0.6522], ["Ta", 0.618, 0.4582, 0.5637], ["Si", 0.3686, 0.755, 0.7972], ["O", 0.1067, 0.0463, 0.1456]]}, "run_times": ["r²SCAN and HSE06 on the channel's crystal in our DFT code (8 atoms): 41 s on 16 vCPUs (AMD EPYC).", "melt, quench and vibrations of the glass with PET-MAD, 6 runs (107 atoms): 2,480 to 3,565 s each on 4 vCPUs (AMD EPYC).", "r²SCAN relaxation of the glass in our DFT code, 6 runs (107 atoms): 156 to 542 s each on 16 vCPUs (Intel Xeon).", "levels of the glass in our DFT code, once with HSE06 and twice with dielectric-dependent PBE0, 6 runs (107 atoms): 221 to 719 s each on 16 vCPUs (AMD EPYC, Intel Xeon).", "melt and quench of the insulator on the channel with PET-MAD, 10 runs (245 atoms): 529 to 1,305 s each on 16 vCPUs (AMD EPYC, Intel Xeon).", "r²SCAN relaxation of the stack in our DFT code, 10 runs (245 atoms): 223 to 1,096 s each on 16 vCPUs (AMD EPYC, Intel Xeon)."]}